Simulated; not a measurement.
{"formula": "LaY2Sb", "space_group": "Cmcm", "property": "relaxed structure and formation energy", "method": {"name": "r²SCAN+rVV10", "program": "dft", "known_error": "On compounds with a large volume per atom in our tests, it missed measured formation enthalpies by 0.06 eV per atom and volumes by 1.7% on average. Its competing phases and elements may have used any of our builds. Put on one zero, their energies agreed within 0.13 meV per atom in nine of ten, but about one magnetic run in fifty ended in another state."}, "notes": ["A learned potential took the relaxation's first steps, and DFT finished it. No distortion of lower symmetry was looked for, except any that an order of spins or orbitals brings, so the crystal may be unstable against one.", "The values with spin–orbit coupling rest on a further run, with no atom moved and the spins started along c. All the others leave it out.", "The hull is built from a list of measured and predicted phases of these elements, in the same method. Most of those were relaxed by a learned potential and then loosely by DFT, which in a few left the potential's cell as it was.", "In our tests the cohesive energies of 22 transition metals missed by 0.4 eV per atom on average, and a compound carries its elements' errors in proportion.", "The states at the Fermi level are averaged over about 0.1 eV.", "The formation energy is relative to double hcp La, hcp Y (ferromagnetic in r²SCAN+rVV10, unlike the real metal; the moments lower that metal by about 40 meV per Y atom) and rhombohedral Sb.", "Our list of phases has no other structure of this formula, so none was compared.", "r²SCAN+rVV10 can give a metal moments that are too large, or that the real one lacks, and can choose the wrong order."], "caution": "Some of these results are doubtful; see the notes after them.", "structure": {"cell": {"a": 4.213, "b": 12.456, "c": 9.647}, "sites": [["La", "4c", 0, 0.0552, 0.25], ["Y", "8f", 0, 0.3611, 0.0438], ["Sb", "4c", 0, 0.7634, 0.25]], "relaxed_in": "r²SCAN+rVV10", "before_relaxation": {"source": "a calculated one from the Alexandria database", "space_group": "Cmcm", "cell": {"a": 4.185, "b": 12.507, "c": 9.697}, "sites": [["La", "4c", 0, 0.0553, 0.25], ["Y", "8f", 0, 0.3608, 0.0419], ["Sb", "4c", 0, 0.7643, 0.25]]}}, "values": {"formation_energy_eV_per_atom": -0.74, "energy_above_hull_meV_per_atom": 42, "cohesive_energy_eV_per_atom": 4.67, "band_gap_eV": 0.0, "states_at_fermi_level_per_eV_per_atom": 0.67, "unenhanced_sommerfeld_coefficient_mJ_per_K2_per_mol_of_atoms": 1.58, "density_g_per_cm3": 5.75, "volume_Å3_per_atom": 31.64, "magnetic_order": "ferromagnetic", "kind_of_order_is_decided_in_this_method": false, "net_moment_μB_per_formula_unit": 1.91, "formation_energy_with_spin_orbit_eV_per_atom": -0.741, "band_gap_with_spin_orbit_eV": 0.0, "states_at_fermi_level_with_spin_orbit_per_eV_per_atom": 0.69, "dimensions_of_bonding": 3, "is_polar": false, "nearest_neighbours_Å": {"Y–Sb": 3.14, "La–Sb": 3.34}, "neighbours": {"La": "3 Sb (2 at 3.34 and 1 at 3.63 Å), 8 Y (4 at 3.68 and 4 at 3.77 Å) and 2 La at 4.21 Å", "Y": "3 Sb (2 at 3.14 and 1 at 3.23 Å), 3 Y (1 at 3.56 and 2 at 3.58 Å) and 4 La (2 at 3.68 and 2 at 3.77 Å)", "Sb": "6 Y (4 at 3.14 and 2 at 3.23 Å) and 3 La (2 at 3.34 and 1 at 3.63 Å)"}, "lowest_mixture_of_other_formulas": [{"formula": "La2Sb", "space_group": "I4/mmm", "share_of_atoms": 0.375, "formation_energy_eV_per_atom": -1.091, "structure_is_from": "the Materials Project"}, {"formula": "Y5Sb3", "space_group": "P6_3/mcm", "share_of_atoms": 0.333, "formation_energy_eV_per_atom": -1.117, "structure_is_from": "the Materials Project"}, {"formula": "Y", "share_of_atoms": 0.292}], "energy_above_that_mixture_meV_per_atom": 42}, "notes_on_the_results": {"notes": ["The magnetic order is undecided, since the lowest states are too close to rank with confidence.", "In its magnetic order, a distortion shifts atoms by up to 0.01 Å, which is averaged out in the structure that is given."]}, "run_times": {"relaxation_and_ground_state": ["The learned potential PET-MAD, first guess at the structure, which DFT may not use (8 atoms): 10 s on 4 vCPUs (AMD EPYC).", "r²SCAN+rVV10 single point, 9 runs (8 atoms): from 19 s (48 k-points, spin-polarised) to 1.8 min (144 k-points, spin-polarised, light settings) on 4 vCPUs, summing to 7.2 min.", "r²SCAN+rVV10 single point, 19 runs (spin-polarised): from 14 s to 45 s (both of those: 8 atoms, 144 k-points, light settings) on 16 vCPUs, summing to 8.2 min.", "r²SCAN+rVV10 relaxation, 6 runs (8 atoms, spin-polarised): from 26 s (162 k-points, 6 steps) to 93 s (400 k-points, 5 steps) on 16 vCPUs (AMD EPYC), summing to 4.6 min.", "r²SCAN+rVV10 single point with band energies (8 atoms, 400 k-points, bands at 160 k-points, spin-polarised): 53 s on 16 vCPUs (AMD EPYC).", "r²SCAN+rVV10 single point with density of states (8 atoms, 96 k-points, 768-point k-mesh for the density of states, spin-polarised): 38 s on 16 vCPUs (Intel Xeon).", "r²SCAN+rVV10+SOC single point with density of states (8 atoms, 96 k-points, 768-point k-mesh for the density of states): 1.7 min on 16 vCPUs (AMD EPYC).", "Together these used 4.8 vCPU-hours."]}}